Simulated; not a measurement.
{"formula": "TlSbP2Se6", "space_group": "P2_1", "property": "point defect", "of": {"defect": "S on Se's site", "site": ["Se", "2a", 0.3394, 0.4115, 0.9924]}, "method": {"name": "r²SCAN+rVV10 supercell at one k-point, searched from several starting structures in PBEsol, corrected for its size, and set against HSE06's band edges", "program": "VASP 6.6.1, with our DFT code for the band edges and the permittivity, and pydefect 0.10.1 for the correction"}, "notes": ["An electron that might trap itself beside it wasn't sought. Only the nearest neighbours are listed, so longer bonds may be left out.", "The remaining notes are on the crystal's structure and ground state.", "The gap in r²SCAN+rVV10 is typically 20 to 30% too narrow, by our tests."], "caution": "Some of these results are doubtful; see the notes after them.", "values": {"host_band_gap_eV": 2.07, "stable_charges": [0], "further_charges_may_be_stable": true, "transition_levels": [], "formation_energy_with_fermi_level_at_valence_band_top_eV": {"0": -0.04}, "formation_energy_with_fermi_level_in_mid_gap_eV": -0.04, "growth_for_these_energies": {"favours_the_defect": "most", "chemical_potentials_from_elements_at_0_K_eV": {"S": -0.21, "Se": 0.0}, "in_equilibrium_with": ["solid TlSbP₂S₆ from the Materials Project"]}}, "structure": {"cell": {"a": 6.867, "b": 7.917, "c": 9.946, "beta": 90.57}, "sites": [["Tl", "2a", 0.1873, 0, 0.0028], ["Sb", "2a", 0.3176, 0.7172, 0.4847], ["P", "2a", 0.1943, 0.2945, 0.3213], ["P", "2a", 0.3017, 0.5068, 0.1902], ["Se", "2a", 0.0768, 0.7011, 0.7634], ["Se", "2a", 0.086, 0.7041, 0.2254], ["Se", "2a", 0.1533, 0.4147, 0.5238], ["Se", "2a", 0.3394, 0.4115, 0.9924], ["Se", "2a", 0.4214, 0.0967, 0.3208], ["Se", "2a", 0.4315, 0.0873, 0.6967]], "relaxed_in": "r²SCAN+rVV10", "starting_structure": "a calculated one from the Materials Project"}, "ground_state": {"method": "r²SCAN+rVV10", "program": "our DFT code", "energy_above_hull_meV_per_atom": 0, "magnetic_order": "none"}, "notes_on_the_results": {"notes": ["Charges from +2 to −2 were calculated, in a supercell of 60 atoms whose images lie 10.5 Å apart. There, at one mean-value k-point, away from Γ, VASP relaxed 19 defect structures with PBEsol, and then, with r²SCAN+rVV10, the best at each charge that the defect held. A relaxation stops, often at its first step in the second functional, once it is predicted to gain under 4 meV more in the first or 8 meV in the second, and that gain is counted. One that runs out of steps may have up to 50 meV left. The size correction (after Kumagai and Oba) uses a static permittivity of 14 to 27 by axis. Of three sites it is on the one that is lowest at a charge of 0, by 0.03 and 0.09 eV in PBEsol. Its other charges were started only there, and on another site its levels may differ. Of the six sites that Se has, only three were calculated.", "Aligned by the mean electrostatic potential, HSE06's valence-band top lies 0.19 eV below r²SCAN+rVV10's, and its conduction-band bottom 0.20 eV above r²SCAN+rVV10's, whose gap is 1.68 eV with the supercell's settings. These values leave out spin–orbit coupling, which narrows the ground state's gap by 0.08 eV. Unless it is said below, a deep level stays put while those edges move, so its depth changes by that edge's shift.", "At a charge of 0, it has 1 P at 1.96 Å, where Se had 1 P at 2.13 Å. At a charge of −2, it has 1 P at 1.98 Å, where Se had 1 P at 2.13 Å, and lies 0.5 Å off the site, and one Se atom has moved 0.9 Å away from the defect's site.", "The following capture's numbers are only for information, and aren't settled, since the energy of one of its two charges isn't. At a charge of −2 the defect can capture a hole from the valence-band top, which frees 1.23 eV. The atoms then move, by 11.0 amu^½ Å in mass-weighted distance, and give 0.60 eV to phonons, so the emission peaks at 0.64 eV. Of that relaxation, 0.09 eV is the correction for the cell's size, mostly for the ions' polarisation beyond it. The motion and its forces are only those within the cell. By the forces that set off that motion, the phonons' mean energy is 19 meV, and so the Huang–Rhys factor is 32. That makes the band 0.25 eV wide at half its height in the cold, and 0.42 eV at 300 K. The two states' parabolas cross 0.17 eV up, which is the classical barrier to capture without light. Any error in HSE06's gap passes into these energies. This capture is at the level (−1/−2), 1.23 eV above the valence-band top and 0.84 eV below the conduction-band bottom. That isn't among the levels above, since the state at a charge of −1 misses being stable by 0.38 eV where it comes nearest. In that state, with one unpaired electron and 56% of the atoms' spin on one Sb, one P and one Se, it has 1 P at 1.97 Å, where Se had 1 P at 2.13 Å.", "At a charge of −2, but for the move of the conduction-band bottom to HSE06's, electrons are bound hardly more deeply than in the perfect crystal, if at all, and may lie on the host. So that charge isn't counted. Whether a charge more negative than 0 is stable isn't known, since that turns on an energy that this method can't give.", "These numbers aren't settled, and are only for information. With the Fermi level at the valence-band top, the formation energy came out at 0.97 eV at a charge of +2, 1.94 eV at −1 and 3.18 eV at −2. Counted from the valence-band top, the runs put the level (0/−2) at 1.61 eV.", "With the Fermi level at the valence-band top, the formation energy is 0.99 eV at a charge of +1. By these runs that charge is never stable, and in a larger cell the defect may not keep it.", "When neutral it costs about nothing, so it mixes freely with the host."], "on_the_method": {"known_error": "This sort of defect wasn't checked systematically, but donors' levels deeper than 0.1 eV were 0.4 eV from measured ones on average, and anion vacancies' 0.6 eV; formation energies were 0.5 eV off for Schottky and Frenkel pairs, nearly all in halides, and a like calculation of neutral oxygen vacancies was 0.8 eV off."}}, "run_times": {"this_property": ["Our DFT code, r²SCAN single point (20 atoms, 24 k-points): 30 s on 4 vCPUs (AMD EPYC).", "Our DFT code, r²SCAN single point (20 atoms, 72 k-points): 20 s on 16 vCPUs (AMD EPYC).", "Our DFT code, r²SCAN single point with band energies, 3 runs (20 atoms, 24 k-points): from 17 s (bands at 20 k-points) to 26 s (bands at 54 k-points) on 16 vCPUs (AMD EPYC), summing to 62 s.", "Our DFT code, r²SCAN single point with band energies (20 atoms, 36 k-points, bands at 4 k-points): 58 s on 4 vCPUs (Intel Xeon).", "Our DFT code, HSE06 single point with band energies (20 atoms, 24 k-points, bands at 4 k-points): 6.2 min on 32 vCPUs (Intel Xeon).", "Our DFT code, r²SCAN DFPT Γ-point phonons, permittivity and Born charges with their ground state (20 atoms, 36 k-points, further k-points of its own for the field's response): 3.2 min on 16 vCPUs (Intel Xeon).", "pydefect, finite-size charge corrections, 19 runs: 1 to 4 s each on 4 vCPUs, summing to 40 s.", "Its runs, timed or not, include those on the perfect crystal, and any on an element, but not those behind its hull of competing phases."]}}